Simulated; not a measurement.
{"formula": "BaGe2O5", "space_group": "Cmce", "property": "lattice thermal conductivity", "of": {"temperature_K": 600}, "method": {"name": "the phonons' Boltzmann equation with three-phonon, four-phonon and isotope scattering, and wave-like tunnelling between branches, on forces from r²SCAN", "program": "The DFT code, phono3py 4.13 and FourPhonon 1.3, with our own scripts for the force constants", "known_error": "In our test of r²SCAN near 300 K on 44 crystals that are bonded in three dimensions, it lay typically 13% above single crystals' measured values and 50% above polycrystals', and one in ten was off by a factor of 2."}, "notes": ["The conductivity is a mean over directions, for the perfect lattice as it is at 0 K, whether or not that survives to this temperature.", "The force constants were fitted to the forces in 46 randomly displaced supercells, with Born charges found by perturbation theory with r²SCAN.", "The strongest bonds set the cubic forces' share, which says little of a loosely held atom.", "The carriers' medians are weighted by the heat that each mode carries, and that of the free path needn't be the product of the other two. These medians follow whichever modes still carry the heat, so more scattering can raise them.", "The carriers' speed along a direction is only its part that way, and the figures that name no direction are of the mean.", "Branches are counted from the lowest at each wavevector.", "The phonons' mesh has 210 wavevectors, and a listed mode's share of the heat is that of all its equivalent wavevectors together. The modes nearest Γ also stand for the longer waves that the mesh misses, so their shares, and those of the lowest frequencies, depend on the mesh.", "Tunnelling between branches is in the conductivity, and is left out of the shares of the heat and of the medians.", "The grains' walls are taken to scatter every phonon. The values by axis within one grain have the bulk crystal's tunnelling.", "An element's sites are numbered in the order in which the structure lists them.", "Wavevectors q are in the reciprocal axes of the conventional cell.", "The remaining notes are on the crystal's structure and ground state.", "The measured crystal that matches it was made under high pressure, and may be only metastable at normal pressure.", "The gap in r²SCAN is typically 20 to 30% too narrow, by our tests."], "values": {"conductivity_W_per_m_K": 2.5, "conductivity_by_axis_W_per_m_K": {"a": 3.5, "b": 2.7, "c": 1.4}, "isotopically_pure_conductivity_W_per_m_K": 2.6, "conductivity_in_100_nm_grains_W_per_m_K": 2.1, "conductivity_by_axis_within_one_100_nm_grain_W_per_m_K": {"a": 3.0, "b": 2.2, "c": 1.1}, "frequency_below_which_heat_is_carried_in_100_nm_grains_cm-1": {"50%": 73, "90%": 367}, "percent_of_heat_by_the_lowest_three_branches_in_100_nm_grains": 37, "lattice_thermal_diffusivity_mm2_per_s": 0.82, "isochoric_heat_capacity_MJ_per_m3_K": 3.1, "heat_carriers": {"median_free_path_nm": 16, "median_speed_km_per_s": 2.7, "median_lifetime_ps": 4.9, "percent_of_heat_capacity_that_carries_half_the_heat": 0.59}, "heat_carriers_along_the_best_direction": {"median_speed_km_per_s": 2.2, "median_lifetime_ps": 2.9, "percent_of_heat_capacity_that_carries_half_the_heat": 0.65}, "heat_carriers_along_the_worst_direction": {"median_speed_km_per_s": 2.1, "median_lifetime_ps": 7.9, "percent_of_heat_capacity_that_carries_half_the_heat": 0.15}, "frequency_below_which_heat_is_carried_cm-1": {"50%": 62, "90%": 312}, "percent_of_heat_by_frequency_cm-1": {"0 to 100": 69, "100 to 200": 14, "200 to 300": 7, "300 to 400": 3, "400 to 500": 2, "500 to 600": 1, "over 600": 4}, "percent_of_heat_by_branch": {"1": 21, "2": 15, "3": 9, "4": 8, "5": 11, "6": 2, "7 to 96": 35}, "modes_that_carry_the_most_heat": [{"branch": 3, "at": "q = (0, 1/5, 0)", "equivalent_wavevectors": 2, "frequency_cm-1": 44, "speed_km_per_s": 6.3, "lifetime_ps": 13, "percent_of_heat": 3.9}, {"branch": 4, "at": "q = (1/7, 0, 0)", "equivalent_wavevectors": 2, "frequency_cm-1": 60, "speed_km_per_s": 6.3, "lifetime_ps": 7.6, "percent_of_heat": 3.2}, {"branch": 1, "at": "q = (0, 1/5, 0)", "equivalent_wavevectors": 2, "frequency_cm-1": 17, "speed_km_per_s": 2.7, "lifetime_ps": 58, "percent_of_heat": 3.1}, {"branch": 5, "at": "q = (1/7, 0, 1/3)", "equivalent_wavevectors": 4, "frequency_cm-1": 65, "speed_km_per_s": 5.6, "lifetime_ps": 5.8, "percent_of_heat": 3.1}, {"branch": 2, "at": "q = (1/7, 1/5, 1/3)", "equivalent_wavevectors": 8, "frequency_cm-1": 47, "speed_km_per_s": 3.5, "lifetime_ps": 8.3, "percent_of_heat": 2.8}, {"branch": 1, "at": "q = (0, 0, 1/3)", "equivalent_wavevectors": 2, "frequency_cm-1": 19, "speed_km_per_s": 2.4, "lifetime_ps": 42, "percent_of_heat": 2.4}, {"branch": 1, "at": "q = (1/7, 1/5, 0)", "equivalent_wavevectors": 4, "frequency_cm-1": 29, "speed_km_per_s": 2.8, "lifetime_ps": 17, "percent_of_heat": 2.1}, {"branch": 2, "at": "q = (1/7, 1/5, 0)", "equivalent_wavevectors": 4, "frequency_cm-1": 42, "speed_km_per_s": 3.7, "lifetime_ps": 9.7, "percent_of_heat": 2.1}], "heat_capacity_weighted_anharmonic_linewidth_percent_of_frequency": 3.8, "cubic_forces_at_classical_thermal_displacements_percent_of_harmonic": 20, "four_phonon_percent_of_heat_carrying_phonons_scattering": 9, "tunnelling_percent_of_conductivity": 19}, "structure": {"cell": {"a": 5.546, "b": 9.874, "c": 14.359}, "sites": [["Ba", "8f", 0, 0.1629, 0.0806], ["Ge", "8f", 0, -0.0041, 0.359], ["Ge", "8f", 0, 0.1721, 0.8176], ["O", "8e", 0.25, 0.2536, 0.25], ["O", "8f", 0, -0.0055, 0.2386], ["O", "8f", 0, 0.1676, 0.3989], ["O", "16g", 0.2437, 0.0903, 0.9063]], "relaxed_in": "r²SCAN", "starting_structure": "a measured one from the Crystallography Open Database"}, "ground_state": {"method": "r²SCAN", "program": "dft", "energy_above_hull_meV_per_atom": 29, "magnetic_order": "none"}, "notes_on_the_results": {"notes": ["The conductivity would be 9% higher without four-phonon scattering, and 1% lower in the relaxation-time approximation.", "Our own correction for the longest sound waves, which phono3py's mesh samples poorly, gives 13% of the conductivity.", "Tunnelling isn't calculated again for the mean values without four-phonon scattering, with one isotope of each element and in grains, but is held at 0.49 W/(m K).", "By the fitted force constants, the lowest optical mode at Γ is 46 cm⁻¹, moving the atoms mostly along b, with 46% of its kinetic energy on Ge (25% on Ge2 and 21% on Ge1), 31% on Ba and 23% on O; and the lowest mode of the waves that double the cell, at q = (0, 0, 1/2), is 28 cm⁻¹, moving the atoms mostly along b, with 41% of its kinetic energy on Ge (21% on Ge2 and 20% on Ge1), 37% on Ba and 22% on O. Under 40 cm⁻¹ the fit can be off by tens of cm⁻¹, and can hide a weak instability.", "A separate calculation of its harmonic spectrum, by frozen waves, found no imaginary mode at its own wavevectors."]}, "run_times": {"this_property": ["Drawing of randomly displaced supercells: 2 s on 4 vCPUs (AMD EPYC).", "r²SCAN single point, 50 runs: from 9 s (96 atoms, 3 k-points) to 57 s (160 atoms, 6 k-points) on 16 vCPUs (AMD EPYC), summing to 18 min.", "r²SCAN DFPT permittivity and Born charges with their ground state (32 atoms, 50 k-points, further k-points of its own for the field's response): 62 s on 16 vCPUs (AMD EPYC).", "phono3py and FourPhonon, phonon Boltzmann transport with three-phonon scattering and randomly sampled four-phonon processes, after a fit of force constants to given forces (32 atoms, 210 three-phonon q-points): 8.0 min on 16 vCPUs (Intel Xeon).", "Together these used 7.3 vCPU-hours."]}}